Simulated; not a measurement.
{"formula": "BaCu6P4", "space_group": "I4/mmm", "property": "plasma frequency and Fermi velocity", "method": {"name": "r²SCAN", "program": "The DFT code and BoltzTraP2 26.3.1", "known_error": "In our tests on 28 metals, its plasma frequencies missed the measured ones by 13% in the median and were mostly too high, most of all in the magnets Fe and FeSn, at 1.7 and 2.6 times the measured."}, "notes": ["BoltzTraP2 interpolated the bands from 741 irreducible k-points. The sums over the Fermi surface are at 300 K, without spin–orbit coupling. The plasma frequency is Drude's, unscreened. All electrons are taken to have one mean free path λ, which isn't calculated. Correlations that make electrons heavier are left out."], "structure": {"cell": {"a": 3.894, "c": 23.444}, "sites": [["Ba", "2a", 0, 0, 0], ["Cu", "4d", 0, 0.5, 0.25], ["Cu", "8g", 0, 0.5, 0.1335], ["P", "4e", 0, 0, 0.1934], ["P", "4e", 0, 0, 0.419]], "relaxed_in": "r²SCAN", "starting_structure": "a calculated one from the Alexandria database"}, "values": {"plasma_frequency_eV": 4.42, "rms_fermi_velocity_1e5_m_per_s": 5.23, "resistivity_times_mean_free_path_1e-16_ohm_m2": 13.8, "lowest_plasma_frequency_eV": 2.37, "highest_plasma_frequency_eV": 5.15, "resistivity_times_mean_free_path_along_best_axis_1e-16_ohm_m2": 10.4, "resistivity_times_mean_free_path_along_worst_axis_1e-16_ohm_m2": 41.0}, "ground_state": {"method": "r²SCAN", "program": "dft", "energy_above_hull_meV_per_atom": 42, "magnetic_order": "none"}, "notes_on_the_results": {"notes": ["The plasma frequency is 5.15 eV in the ab plane and 2.37 along c, with a root mean square of 4.42. On their own k-mesh, these sums have 0.44 states per eV and atom at the Fermi level.", "The resistivity times λ is 10.4 × 10⁻¹⁶ Ω m² in the ab plane and 41.0 along c, with a harmonic mean of 13.8."]}, "run_times": {"this_property": ["r²SCAN single point with band energies (11 atoms, 256 k-points, bands at 51 k-points): 20 s on 4 vCPUs (AMD EPYC).", "r²SCAN single point with band energies, 6 runs (11 atoms, 256 k-points): from 12 s (bands at 119 k-points) to 49 s (bands at 741 k-points) on 16 vCPUs, summing to 2.5 min.", "BoltzTraP2, band interpolation and Boltzmann transport, 4 runs (11 atoms, 6 bands): from 5 s (51 irreducible k-points) to 8 s (741 irreducible k-points) on 4 vCPUs (AMD EPYC), summing to 23 s.", "Together these used 42 vCPU-minutes."]}}